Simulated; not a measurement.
{"formula": "La6IrGa2", "space_group": "Amm2", "property": "electric field gradients and quadrupole couplings", "method": {"name": "r²SCAN", "program": "dft", "known_error": "These runs use's own PAW data, which differ from the ground state's."}, "notes": ["The gradients are for atoms at rest. Vzz is the tensor's principal value of largest size. A coupling is the size of eQVzz/h, for the isotope's tabulated quadrupole moment Q (Stone, IAEA, INDC(NDS)-0833, 2021). A site's number counts its element's sites in the structure's order.", "Spin–orbit coupling is left out, which can move the gradients at and beside Ir. In our tests it moved some heavy elements' by next to nothing, and Bi's in Bi₂Se₃ by over half."], "caution": "Some of these results are doubtful; see the notes after them.", "values": {"sites": {"La1": {"Vzz_1e21_V_per_m2": 15.5, "asymmetry": 0.41, "isotope": "139La", "quadrupole_coupling_size_MHz": 77.0, "highest_NQR_line_MHz": 16.2}, "La2": {"Vzz_1e21_V_per_m2": -2.01, "asymmetry": 0.57, "isotope": "139La", "quadrupole_coupling_size_MHz": 10.0, "highest_NQR_line_MHz": 2.07}, "La3": {"Vzz_1e21_V_per_m2": 16.5, "asymmetry": 0.27, "isotope": "139La", "quadrupole_coupling_size_MHz": 82.3, "highest_NQR_line_MHz": 17.5}, "La4": {"Vzz_1e21_V_per_m2": 5.88, "asymmetry": 0.77, "isotope": "139La", "quadrupole_coupling_size_MHz": 29.3, "highest_NQR_line_MHz": 5.88}, "Ir": {"Vzz_1e21_V_per_m2": 13.1, "asymmetry": 0.54, "Vzz_axis": "along c (towards a neighbouring La)", "isotope": "191Ir", "quadrupole_coupling_size_MHz": 258, "highest_NQR_line_MHz": 135}, "Ga": {"Vzz_1e21_V_per_m2": -0.92, "asymmetry": 0.66, "isotope": "69Ga", "quadrupole_coupling_size_MHz": 3.8, "highest_NQR_line_MHz": 2.03}}}, "structure": {"cell": {"a": 4.568, "b": 14.514, "c": 7.963}, "sites": [["La", "2a", 0, 0, 0], ["La", "2b", 0.5, 0, 0.3632], ["La", "4d", 0, 0.2103, 0.3857], ["La", "4e", 0.5, 0.1281, 0.7171], ["Ir", "2a", 0, 0, 0.6214], ["Ga", "4e", 0.5, 0.164, 0.0985]], "relaxed_in": "r²SCAN", "starting_structure": "a calculated one from the Alexandria database"}, "ground_state": {"method": "r²SCAN", "program": "dft", "energy_above_hull_meV_per_atom": 29, "magnetic_order": "none"}, "notes_on_the_results": {"notes": ["By Löwdin's projections in the DFT code, Ir's d orbitals hold 8.01 electrons, and dxy + dx²−y² − (dxz + dyz)/2 − dz² is −0.04, with z along the axis of Vzz. These counts move charge from anions to cations, so they compare only between sites with like neighbours, and to about 0.03 electron. A positive imbalance makes Vzz more positive, but uneven p orbitals, which aren't counted, often outweigh it.", "The gradient at Ir is less sure than the known error says.", "At La1, La2, La3, La4 and Ga, a coarser mesh of k-points may change the gradient by up to a quarter, or by 0.04 × 10²¹ V/m² where it is small."]}, "run_times": {"this_property": ["r²SCAN single point with electric field gradients (9 atoms, 1,620 k-points): 8.0 min on 4 vCPUs (Intel Xeon).", "r²SCAN single point with electric field gradients on a coarser k-mesh as a check (9 atoms, 720 k-points): 3.4 min on 4 vCPUs (Intel Xeon).", "r²SCAN single point (9 atoms, 360 k-points): 62 s on 4 vCPUs (AMD EPYC).", "Together these used 50 vCPU-minutes."]}}